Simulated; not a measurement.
{"formula": "HfTi3In4", "space_group": "Pmma", "property": "orbital make-up of the electronic states", "method": {"name": "r²SCAN, with Löwdin's projections of the states", "program": "our DFT code", "known_error": "In our tests on 61 crystals, our DFT code and VASP agreed within 0.05 eV on a centre and 1 point on a share nine times in ten, but another choice of orbitals often changes a share by 10 to 60% of itself, and typically moves a centre by 0.1 eV, or by 0.3 for an early metal's d and 0.7 for a metal's p."}, "notes": ["Our DFT code projects the states on free atoms' orbitals, made orthogonal by Löwdin's method, and our own script averages over energy, so counts and shares are approximate.", "A shell's centre is the mean energy of the middle 80% of its filled states, over all its element's atoms, and its marks are the means around their 10% and 90% points. Its count includes its share of the bonds, so a formally empty shell has one too.", "Energies are from the Fermi level, and states are counted down to −17 eV. A shell may have gaps between its marks, so its centre is a mean and needn't be a level. Weight in a distant band can pull a mark far out, and the centre too.", "Densities of states are of both spins, and are converged to about 5%, except beside narrow peaks and in dips. Those at the Fermi level are averaged over about 0.1 eV, so beside a steep edge they take in its tail.", "The rest of the states lies in shells that aren't named, such as most elements' outer s, or in no orbital, as between the atoms. Most metals' empty p shells aren't projected on, so their neighbours' counts and shares take in part of that weight.", "These states are calculated without spin–orbit coupling, which would split Hf 5d and In 5p.", "The remaining notes are on the crystal's structure and ground state.", "r²SCAN can give a metal moments that are too large, or that the real one lacks, and can choose the wrong order."], "caution": "The crystal's structure or ground state is in some doubt; see the notes after the results.", "values": {"filled_shells": {"Hf 5d": {"electrons_per_atom": 3.2, "centre_eV": -2.06, "lower_mark_eV": -5.6, "upper_mark_eV": -0.5}, "Ti 3d": {"electrons_per_atom": 2.9, "centre_eV": -1.53, "lower_mark_eV": -3.9, "upper_mark_eV": -0.4}, "In 5s": {"electrons_per_atom": 1.1, "centre_eV": -6.48, "lower_mark_eV": -9.0, "upper_mark_eV": -3.0}, "In 5p": {"electrons_per_atom": 2.4, "centre_eV": -3.31, "lower_mark_eV": -7.3, "upper_mark_eV": -1.1}}, "states_at_the_fermi_level_per_eV_per_atom": 0.61, "mean_states_per_eV_per_atom_in_ranges_from_the_fermi_level": {"−1.5 to 0 eV": 0.66, "−0.3 to 0 eV": 0.44, "0 to 0.3 eV": 0.69, "0 to 1.5 eV": 0.98}, "shares_at_the_fermi_level_percent": {"Ti 3d": 62, "Hf 5d": 17, "In 5p": 12, "In 5s": 1, "the rest": 7}, "states_at_the_fermi_level_per_eV_per_atom_of_its_element": {"Hf 5d": 0.86, "Ti 3d": 1.02, "In 5s": 0.015, "In 5p": 0.15}}, "structure": {"cell": {"a": 9.869, "b": 6.087, "c": 5.294}, "sites": [["Hf", "2a", 0, 0, 0], ["Ti", "2b", 0, 0.5, 0], ["Ti", "2e", 0.25, 0, 0.3182], ["Ti", "2f", 0.25, 0.5, 0.3063], ["In", "4h", 0, 0.2546, 0.5], ["In", "4k", 0.25, 0.2536, 0.8294]], "relaxed_in": "r²SCAN", "starting_structure": "a calculated one from the Alexandria database"}, "ground_state": {"method": "r²SCAN", "program": "our DFT code", "energy_above_hull_meV_per_atom": 22, "magnetic_order": "antiferromagnetic"}, "notes_on_the_results": {"notes": ["Within 1.5 eV of the Fermi level the density of states, per eV and atom and averaged over about 0.1 eV, is highest (1.34) at +1.35 eV. Within 1.5 eV of the Fermi level it is lowest (0.39) at −0.20 eV.", "The remaining notes are on the crystal's structure and ground state.", "In its magnetic order, a distortion shifts atoms by up to 0.02 Å, which is averaged out in the structure that is given."]}, "run_times": {"this_property": ["Our DFT code, r²SCAN single point with density of states (32 atoms, 100 k-points, 567-point k-mesh for the density of states, spin-polarised): 8.1 min on 16 vCPUs (AMD EPYC)."]}}